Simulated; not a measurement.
{"formula": "MgSiAsP", "space_group": "Cc", "property": "core-level shift in X-ray photoemission", "of": {"line": "Mg 2p", "reference": "magnesium, in space group 194"}, "method": {"name": "r²SCAN without spin–orbit coupling, with a core electron taken out of one atom in a supercell of 64 atoms, and the valence electrons relaxed (ΔSCF). Our own script subtracts the reference crystal's result", "program": "VASP 6.6.1, with our DFT code and pydefect 0.10.1 for a charged supercell's images", "known_error": "In our tests on 31 lines of mostly covalent crystals with a gap and no oxygen or halogen, it missed the measured shifts by 0.3 eV on average, usually too high, and by about 0.9 in diamond, AlN and ZnS, while in ionic oxides most shifts were about 1 eV too high."}, "notes": ["The hole leaves the supercell charged. The screening part includes a correction of +0.23 eV for its periodic images, with the electrons' permittivity of 8.1 to 8.5 that our DFT code gives in r²SCAN.", "Counted from the valence band's top, as the known error's measurements of such crystals are too, a shift tells as much of that top as of the atom's charge. Counted from the Fermi level, as most spectra are, the line would lie higher by up to that top's real distance from the conduction band. The top is r²SCAN's, whose error differs between kinds of state, so a small shift between two crystals with unlike tops may be the functional's.", "A positive shift is a higher binding energy than the reference's. The initial-state part is from the level's depth in the ground state, and the screening part is positive where the hole is screened less well than in the reference. Satellites, vibrations and surfaces are left out.", "The level's depth is from the crystal's own cell, and the screening part from two runs of the supercell with the same settings, with the hole and without. There the hole's atom is a species of its own, and the others may have softer PAW files.", "The reference was calculated at its measured structure.", "The remaining notes are on the crystal's structure and ground state.", "The gap in r²SCAN is typically 20 to 30% too narrow, by our tests."], "structure": {"cell": {"a": 8.232, "b": 8.232, "c": 6.594, "beta": 127.78}, "sites": [["Mg", "4a", 0, 0.1317, 0], ["Si", "4a", 0.0118, 0.3802, 0.4996], ["As", "4a", 0.1519, 0.1429, 0.7494], ["P", "4a", 0.1127, 0.3969, 0.2502]], "relaxed_in": "r²SCAN", "starting_structure": "a calculated one from the Open Quantum Materials Database"}, "values": {"binding_energy_from_the_valence_band_top_eV": 49.3, "binding_energy_shift_eV": -0.2, "initial_state_part_eV": -1.08, "screening_part_eV": 0.88, "counted_from": "the valence band's top", "reference_counted_from": "the Fermi level"}, "ground_state": {"method": "r²SCAN", "program": "our DFT code", "energy_above_hull_meV_per_atom": 2, "magnetic_order": "none"}, "run_times": {"this_property": ["Our DFT code, r²SCAN DFPT permittivity and Born charges with their ground state (8 atoms, 5×5×5 k-mesh, further k-points of its own for the field's response): 34 s on 16 vCPUs (AMD EPYC).", "pydefect, image-charge correction: 2 s on 4 vCPUs (AMD EPYC).", "Its runs, timed or not, include those on its reference."]}}